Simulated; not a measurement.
{"material": "amorphous LaTaO₄ on Si", "family": "amorphous insulators on silicon, germanium and other cubic channels", "design": {"channel": "Si", "host": "La", "guest": "Ta", "share": 0.5, "nitrogen": 0}, "what": "one cell of amorphous LaTaO₄", "formula": "La16Ta16O64", "method": "Quenched from the melt with the learned potential PET-MAD, which also gave the vibrations, and relaxed with its cell in r²SCAN (our DFT code). The gap with vibrations is from one snapshot, so its difference from the gap at rest is noisy. A gap is at Γ. It passes over one filled level for every 20 anions, and up to as many empty ones that are spread over fewer than ten atoms. The optical permittivity is from r²SCAN in VASP.", "check_against_measurements": {"summary": "This method failed its check, against internal photoemission from one group on 12 channels and photoemission from seven groups on silicon. Between channels, a change in the insulator's conduction edge over the channel's valence edge was 0.68 eV off (root mean square), where 0.5 was allowed and predicting no change gives 0.70. A change of insulator was 0.69 eV off for electrons, against 0.64, and 0.87 for holes, against 0.92. Without silica, both were about twice as far off as predicting no change. Against internal photoemission, the conduction edges of insulators other than silica lay 0.5 eV too low on silicon, on average, and 0.5 eV too high on germanium. Barriers for holes were 0.7 eV too high on average, and Al₂O₃'s and HfO₂'s on silicon 0.9 to 2.3 eV too high. Nine of the alloy channels weren't compared, SiGe among them. The channel's gap, which the barrier for electrons subtracts, is unchecked, as are the density, the permittivity and the bonds.", "properties": {}}, "caveats": ["By our own rule, a cell is partly crystallised if its cations' strongest Bragg peak is over half a perfect crystal's. Glassy ones have 0.15 to 0.4 of it, and some lie between.", "The hybrid's gaps of these glasses can miss those of real films by about 2 eV either way. Silica's is 9.9 eV against a measured 8.9 (Afanas'ev and Stesmans, 2000)."], "quench_ps": 14.1, "partly_crystallised": false, "density_g_cm3": 6.98, "optical_permittivity_zz": 4.107, "gap_ev": {"r2scan": 4.026, "hse06": 5.091, "dielectric_dependent_pbe0": 5.796, "dielectric_dependent_pbe0_with_vibrations": 5.591}, "cations": {"La": {"anions_around": 7.188, "median_bond_angstrom": 2.508}, "Ta": {"anions_around": 5.438, "median_bond_angstrom": 1.939}}, "largest_force_left_ev_angstrom": 0.147, "structure_from_learned_potential": {"lattice_angstrom": [[11.517, 0.0, 0.0], [0.0, 11.517, 0.0], [0.0, 0.0, 11.517]], "sites_fractional": [["Ta", 0.6865, 0.8744, 0.036], ["La", 0.8889, 0.8189, 0.8314], ["O", 0.943, 0.4422, 0.8108], ["La", 0.1068, 0.0604, 0.2765], ["O", 0.1167, 0.1738, 0.882], ["O", 0.0498, 0.7503, 0.9251], ["O", 0.3305, 0.3161, 0.7293], ["La", 0.6581, 0.094, 0.8179], ["O", 0.6256, 0.8204, 0.1749], ["Ta", 0.1247, 0.2888, 0.5032], ["O", 0.7741, 0.6321, 0.842], ["O", 0.5104, 0.2655, 0.026], ["La", 0.5462, 0.6202, 0.8307], ["O", 0.2237, 0.9023, 0.5632], ["O", 0.0906, 0.5532, 0.1885], ["O", 0.8613, 0.0834, 0.4649], ["O", 0.66, 0.453, 0.1816], ["O", 0.1083, 0.2194, 0.6482], ["O", 0.374, 0.7264, 0.8303], ["O", 0.061, 0.2739, 0.3443], ["La", 0.1882, 0.0557, 0.7411], ["O", 0.3883, 0.1139, 0.8663], ["Ta", 0.0592, 0.8214, 0.5817], ["O", 0.0078, 0.9127, 0.4459], ["Ta", 0.418, 0.28, 0.8635], ["O", 0.401, 0.1065, 0.5696], ["Ta", 0.2895, 0.8292, 0.1765], ["O", 0.8204, 0.1491, 0.7204], ["O", 0.7712, 0.5331, 0.58], ["O", 0.6067, 0.811, 0.9125], ["La", 0.4764, 0.2987, 0.5746], ["Ta", 0.6244, 0.5746, 0.5383], ["Ta", 0.5689, 0.4265, 0.0494], ["Ta", 0.3583, 0.3887, 0.3169], ["O", 0.6812, 0.1781, 0.2153], ["O", 0.4678, 0.2682, 0.3321], ["O", 0.261, 0.1457, 0.1377], ["Ta", 0.2005, 0.7284, 0.8526], ["O", 0.5903, 0.9561, 0.6862], ["O", 0.8627, 0.7653, 0.3248], ["O", 0.9274, 0.4775, 0.3345], ["La", 0.9597, 0.5514, 0.5207], ["La", 0.4229, 0.9152, 0.9035], ["Ta", 0.3162, 0.0077, 0.4773], ["O", 0.5527, 0.2601, 0.7657], ["O", 0.5746, 0.7081, 0.4437], ["O", 0.9258, 0.7398, 0.6199], ["La", 0.5598, 0.6364, 0.2467], ["O", 0.1857, 0.1114, 0.4629], ["O", 0.7968, 0.988, 0.9329], ["O", 0.9024, 0.5514, 0.0466], ["O", 0.4629, 0.4447, 0.9063], ["O", 0.8905, 0.3162, 0.1783], ["Ta", 0.0255, 0.3993, 0.2283], ["Ta", 0.157, 0.2162, 0.0336], ["O", 0.935, 0.3181, 0.5297], ["O", 0.685, 0.2546, 0.5247], ["O", 0.7091, 0.9078, 0.4631], ["O", 0.7062, 0.4027, 0.9482], ["O", 0.1253, 0.439, 0.5731], ["O", 0.3198, 0.9807, 0.3157], ["La", 0.1339, 0.3838, 0.7853], ["Ta", 0.8353, 0.5028, 0.9133], ["Ta", 0.5903, 0.8536, 0.5605], ["Ta", 0.83, 0.1998, 0.5685], ["O", 0.6202, 0.7221, 0.6539], ["O", 0.4361, 0.8745, 0.5086], ["O", 0.2748, 0.3228, 0.9582], ["O", 0.1981, 0.5613, 0.8767], ["O", 0.2641, 0.7265, 0.0525], ["O", 0.1609, 0.7238, 0.6948], ["O", 0.5588, 0.5935, 0.0371], ["O", 0.3789, 0.525, 0.4011], ["O", 0.5151, 0.5071, 0.6369], ["O", 0.0319, 0.1324, 0.1059], ["La", 0.9787, 0.7156, 0.1462], ["La", 0.7384, 0.3385, 0.323], ["La", 0.3109, 0.6896, 0.4913], ["O", 0.3586, 0.732, 0.2862], ["O", 0.6018, 0.0241, 0.0258], ["O", 0.8295, 0.7932, 0.0342], ["O", 0.8815, 0.9937, 0.2409], ["O", 0.2835, 0.3196, 0.4613], ["O", 0.4294, 0.4535, 0.1723], ["O", 0.2288, 0.899, 0.8648], ["La", 0.4847, 0.1185, 0.1723], ["La", 0.8277, 0.1383, 0.0943], ["O", 0.1172, 0.6971, 0.4743], ["La", 0.2523, 0.5098, 0.0649], ["O", 0.3903, 0.9305, 0.101], ["Ta", 0.856, 0.9152, 0.3788], ["O", 0.0295, 0.9295, 0.7055], ["O", 0.611, 0.4833, 0.4053], ["O", 0.082, 0.3618, 0.0602], ["O", 0.1333, 0.8672, 0.2036], ["O", 0.2172, 0.3803, 0.2378]]}, "structure_after_r2scan": {"lattice_angstrom": [[11.311, -0.204, 0.409], [-0.204, 11.252, -0.006], [0.409, -0.006, 11.499]], "sites_fractional": [["Ta", 0.6881, 0.9071, 0.0233], ["La", 0.8455, 0.8174, 0.799], ["O", 0.9416, 0.4397, 0.7869], ["La", 0.0831, 0.033, 0.3385], ["O", 0.0788, 0.2132, 0.9439], ["O", 0.0346, 0.8017, 0.8963], ["O", 0.3455, 0.3201, 0.7258], ["La", 0.6967, 0.1804, 0.8742], ["O", 0.6103, 0.8906, 0.1703], ["Ta", 0.1506, 0.2714, 0.5283], ["O", 0.7582, 0.6235, 0.8445], ["O", 0.5205, 0.2663, 0.0106], ["La", 0.5398, 0.6396, 0.8167], ["O", 0.1714, 0.8878, 0.4812], ["O", 0.0636, 0.5675, 0.1997], ["O", 0.8892, 0.0697, 0.4376], ["O", 0.6646, 0.4715, 0.1602], ["O", 0.1312, 0.2012, 0.6799], ["O", 0.3691, 0.7473, 0.8417], ["O", 0.0866, 0.2596, 0.3787], ["La", 0.0843, 0.0443, 0.81], ["O", 0.3197, 0.1499, 0.9368], ["Ta", 0.0496, 0.7864, 0.5702], ["O", 0.945, 0.8431, 0.443], ["Ta", 0.4175, 0.2874, 0.8634], ["O", 0.4688, 0.0517, 0.5036], ["Ta", 0.2825, 0.8397, 0.1635], ["O", 0.8029, 0.1058, 0.7045], ["O", 0.717, 0.5172, 0.6195], ["O", 0.6171, 0.8274, 0.9023], ["La", 0.4865, 0.2523, 0.5641], ["Ta", 0.6087, 0.59, 0.5303], ["Ta", 0.5661, 0.4354, 0.0405], ["Ta", 0.3735, 0.3672, 0.302], ["O", 0.7093, 0.1749, 0.1741], ["O", 0.5071, 0.2746, 0.3349], ["O", 0.3197, 0.2278, 0.1916], ["Ta", 0.1941, 0.7488, 0.8433], ["O", 0.5614, 0.9473, 0.6953], ["O", 0.7868, 0.75, 0.2842], ["O", 0.9219, 0.4506, 0.3846], ["La", 0.9254, 0.5047, 0.5779], ["La", 0.4316, 0.9588, 0.8665], ["Ta", 0.3241, 0.9722, 0.4646], ["O", 0.5237, 0.1844, 0.7721], ["O", 0.5568, 0.7282, 0.4363], ["O", 0.9149, 0.7011, 0.6466], ["La", 0.5792, 0.6603, 0.2427], ["O", 0.2283, 0.1106, 0.4845], ["O", 0.8177, 0.0236, 0.9512], ["O", 0.9287, 0.5634, 0.0158], ["O", 0.52, 0.4312, 0.8654], ["O", 0.9232, 0.3206, 0.2008], ["Ta", 0.0447, 0.4167, 0.2721], ["Ta", 0.2098, 0.2207, 0.0625], ["O", 0.9549, 0.2802, 0.571], ["O", 0.7029, 0.2497, 0.5109], ["O", 0.6836, 0.938, 0.4532], ["O", 0.7319, 0.3801, 0.9553], ["O", 0.1436, 0.43, 0.5933], ["O", 0.3423, 0.9559, 0.3039], ["La", 0.1442, 0.3844, 0.8082], ["Ta", 0.8414, 0.5036, 0.904], ["Ta", 0.5568, 0.8713, 0.5561], ["Ta", 0.8334, 0.1687, 0.557], ["O", 0.6296, 0.7389, 0.6336], ["O", 0.3864, 0.839, 0.5459], ["O", 0.2867, 0.3678, 0.9554], ["O", 0.1818, 0.5811, 0.8817], ["O", 0.2093, 0.7555, 0.0387], ["O", 0.1665, 0.7308, 0.6818], ["O", 0.535, 0.5983, 0.0197], ["O", 0.4322, 0.5146, 0.3565], ["O", 0.4656, 0.5286, 0.5995], ["O", 0.1114, 0.1041, 0.1426], ["La", 0.9805, 0.7439, 0.1139], ["La", 0.7345, 0.3464, 0.3044], ["La", 0.2811, 0.5759, 0.4939], ["O", 0.3587, 0.7067, 0.2115], ["O", 0.5874, 0.0443, 0.9854], ["O", 0.8107, 0.7981, 0.0242], ["O", 0.8992, 0.9672, 0.2284], ["O", 0.3142, 0.327, 0.4727], ["O", 0.4236, 0.4353, 0.1466], ["O", 0.2339, 0.9265, 0.8223], ["La", 0.5083, 0.1044, 0.1751], ["La", 0.9031, 0.1425, 0.1054], ["O", 0.0875, 0.6431, 0.4864], ["La", 0.2542, 0.5469, 0.0821], ["O", 0.3722, 0.9511, 0.0741], ["Ta", 0.8205, 0.8886, 0.3585], ["O", 0.9994, 0.9178, 0.6766], ["O", 0.6638, 0.5243, 0.3882], ["O", 0.1397, 0.3596, 0.1243], ["O", 0.128, 0.8612, 0.2306], ["O", 0.2164, 0.4494, 0.3138]]}, "run_times": ["r²SCAN and HSE06 on the channel's crystal in our DFT code (8 atoms): 26 s on 16 vCPUs (Intel Xeon).", "melt, quench and vibrations of the glass with PET-MAD, 6 runs (96 atoms): 707 to 2,110 s each on 4 vCPUs (AMD EPYC, Intel Xeon).", "r²SCAN relaxation of the glass in our DFT code, 6 runs (96 atoms): 249 to 568 s each on 16 vCPUs (AMD EPYC).", "levels of the glass in our DFT code, once with HSE06 and twice with dielectric-dependent PBE0, 6 runs (96 atoms): 239 to 573 s each on 16 vCPUs (AMD EPYC, Intel Xeon).", "melt and quench of the insulator on the channel with PET-MAD, 10 runs (206 atoms): 487 to 2,419 s each on 16 vCPUs (AMD EPYC, Intel Xeon).", "r²SCAN relaxation of the stack in our DFT code, 10 runs (206 atoms): 146 to 783 s each on 16 vCPUs (AMD EPYC, Intel Xeon)."]}